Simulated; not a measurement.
{"formula": "CaZn2Si2O7·H2O", "space_group": "Aea2", "property": "large polarons", "method": {"name": "r²SCAN, by Fröhlich's model and Feynman's solution of it, from the band masses, the Born charges and the vibrations at Γ", "program": "dft", "known_error": "In our tests on six simple semiconductors and halides, the electrons' coupling lay within 20% of the value that follows from measurements in five (listed by Devreese, arXiv:cond-mat/0004497) and was half of it in CuCl (whose measured phonon we took from memory), and holes, edges of d or f bands and compounds of Pb, Bi or Po weren't tested."}, "notes": ["Masses are in electron masses, at the polar phonons' energy from each band edge, and α is the Fröhlich coupling. The model leaves out short-range forces, which can trap a carrier whatever its α.", "Here k is in the reciprocal vectors of the cell that is given.", "The remaining notes are on the crystal's structure and ground state.", "The gap in r²SCAN is typically 20 to 30% too narrow, by our tests."], "values": {"electron_frohlich_coupling": 2.36, "electron_polaron_binding_meV": 146, "electron_polaron_mass_m_e": 0.72, "hole_frohlich_coupling": null, "hole_polaron_binding_meV": null, "hole_polaron_mass_m_e": null, "mean_longitudinal_polar_phonon_meV": 60}, "structure": {"cell": {"a": 12.492, "b": 6.292, "c": 8.537}, "sites": [["Ca", "4a", 0, 0, 0], ["Zn", "8b", 0.2472, 0.2421, 0.3824], ["H", "8b", 0.0469, 0.421, 0.8392], ["Si", "8b", 0.1183, 0.0038, 0.6227], ["O", "4a", 0, 0, 0.2684], ["O", "4a", 0, 0, 0.7133], ["O", "8b", 0.122, 0.3014, 0.0042], ["O", "8b", 0.128, 0.2243, 0.5272], ["O", "8b", 0.2069, 0.4936, 0.2628]], "relaxed_in": "r²SCAN", "starting_structure": "a measured one from the Crystallography Open Database"}, "ground_state": {"method": "r²SCAN", "program": "dft", "energy_above_hull_meV_per_atom": 2, "magnetic_order": "none"}, "notes_on_the_results": {"notes": ["ε∞ is 2.83 and ε₀ is 7.48, and 1/ε∞ − 1/ε₀, as a mean over directions, is 0.219. The longitudinal polar modes that screen most lie between 25 and 127 meV. One mean stands for them only roughly.", "Electrons, at Γ: the conductivity mass is 0.45, and α uses ⟨√m⟩² = 0.45. Summed over the polar modes, α is 2.36, and with a mean phonon of 60 meV the length √(ħ/2mω) is 11.9 Å. The polaron is bound by 146 meV, and its mass is 0.72.", "Holes, at Γ: the conductivity mass is 2.8, and α uses ⟨√m⟩² = 2.9. Summed over the polar modes, α is 6.01, and with a mean phonon of 60 meV the length √(ħ/2mω) is 4.7 Å. The polaron is bound by 401 meV, and its mass is 22. The polaron's binding and mass are unsure, since so strongly coupled a carrier may well trap itself and hop, which a large polaron's model doesn't describe. None of these numbers for the holes counts as a value, since in r²SCAN another valley at the zone-boundary point k = (0, 0, 1), or a flat stretch of the band, lies within 0.05 eV of their edge, and the model leaves that out."]}, "run_times": {"this_property": ["r²SCAN DFPT Γ-point phonons, permittivity and Born charges with their ground state (30 atoms, 30 k-points, further k-points of its own for the field's response): 89 s on 16 vCPUs (AMD EPYC).", "r²SCAN single point with band energies (30 atoms, 30 k-points, bands at 56 k-points): 23 s on 16 vCPUs (AMD EPYC).", "r²SCAN single point with band energies, 3 runs (30 atoms, 30 k-points, bands at 4 k-points): 21 to 23 s each on 4 vCPUs (AMD EPYC), summing to 65 s.", "Together these used 34 vCPU-minutes."]}}